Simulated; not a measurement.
{"formula": "NaCrSnSe4", "space_group": "Pm", "property": "Bader charges", "method": {"name": "r²SCAN+rVV10, with Bader's analysis of the density", "program": "our DFT code", "known_error": "In our tests on over 100 crystals, our DFT code's and VASP's mean charges of an element differed by 0.01 e in the median, and by about 0.3 e at most, in perchlorates, where our DFT code's match a calculation with all the electrons."}, "notes": ["Sites are numbered by element in the order of the structure's list, and are given only where an element's atoms differ by 0.05 e or more.", "A Bader charge is not an oxidation state: in a salt it's usually smaller, and in an alloy it also counts how the atoms share the space.", "Our own script averages the atoms' charges, and gives any maximum of the density on a bond between two like atoms of a non-metal or metalloid to those atoms.", "The values leave out spin–orbit coupling.", "The remaining notes are on the crystal's structure and ground state.", "Without a U, the gap in r²SCAN+rVV10 of a compound with moments on an open d shell can be several times too narrow.", "r²SCAN+rVV10 can choose the wrong magnetic order, or give one to a crystal that really has none."], "values": {"mean_charges_e": {"Na": 0.87, "Cr": 1.28, "Sn": 1.4, "Se": -0.89}, "charges_of_unlike_sites_e": {"Se1": -0.84, "Se2": -0.82, "Se3": -0.94, "Se4": -0.94}, "mean_basin_volumes_Å3": {"Na": 10.3, "Cr": 10.8, "Sn": 16.3, "Se": 33.6}}, "structure": {"cell": {"a": 6.49, "b": 3.783, "c": 7.525, "beta": 109.3}, "sites": [["Na", "1a", 0, 0, 0], ["Cr", "1a", 0.1416, 0, 0.5118], ["Sn", "1b", 0.6443, 0.5, 0.5034], ["Se", "1a", 0.5442, 0, 0.7172], ["Se", "1a", 0.7451, 0, 0.2921], ["Se", "1b", 0.0679, 0.5, 0.7137], ["Se", "1b", 0.2156, 0.5, 0.3094]], "relaxed_in": "r²SCAN+rVV10", "starting_structure": "a calculated one, made by putting other elements into a structure from the Materials Project or the Crystallography Open Database and relaxing it with the learned potential PET-OMat"}, "ground_state": {"method": "r²SCAN+rVV10", "program": "our DFT code", "energy_above_hull_meV_per_atom": 8, "magnetic_order": "antiferromagnetic"}, "run_times": {"this_property": ["Our DFT code, r²SCAN+rVV10 single point with Bader charges (14 atoms, 264 k-points, spin-polarised): 1.7 min on 16 vCPUs (Intel Xeon)."]}}